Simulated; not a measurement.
{"formula": "Rb2Sb4O11", "space_group": "C2/m", "property": "refractive index and optical absorption", "method": {"name": "r²SCAN by independent particles, moved to HSE06's gap, without excitons, local fields, phonons or spin–orbit coupling", "program": "dft", "known_error": "In our tests on 54 crystals with direct gaps over 1.2 eV, it missed the refractive index measured below the gap by 3% on average, while Abbe numbers were about a quarter too high, and absorption near the edge was often only half the measured."}, "notes": ["If p, d or f levels of Sb form a band edge, spin–orbit coupling mixes them, which can brighten a weak or forbidden transition, though not one that parity forbids, and can shrink the spread between polarisations.", "The onsets share the error of HSE06's gap. In our tests on 31 oxides and halides of Zn, Cd, Ga, In, Ge, Sn or Sb, HSE06's gap was nearly always narrower than the measured one, by 0.55 eV on average.", "The remaining notes are on the crystal's structure and ground state.", "The gap in r²SCAN is typically 20 to 30% too narrow, by our tests."], "structure": {"cell": {"a": 19.616, "b": 7.604, "c": 7.243, "beta": 95.33}, "sites": [["Rb", "4i", 0.0092, 0, 0.2558], ["Rb", "4i", 0.2359, 0, 0.0075], ["Sb", "4i", 0.4243, 0, 0.383], ["Sb", "4i", 0.4284, 0, 0.9016], ["Sb", "8j", 0.1745, 0.2431, 0.4366], ["O", "4g", 0, 0.3295, 0], ["O", "4i", 0.1609, 0, 0.3608], ["O", "4i", 0.3333, 0, 0.4902], ["O", "4i", 0.3832, 0, 0.1322], ["O", "4i", 0.4768, 0, 0.6547], ["O", "8j", 0.0888, 0.2462, 0.5699], ["O", "8j", 0.1285, 0.3032, 0.1913], ["O", "8j", 0.2366, 0.213, 0.6663]], "relaxed_in": "r²SCAN", "starting_structure": "a measured one from the Crystallography Open Database"}, "values": {"refractive_index_at_long_wavelengths": 1.76, "electronic_permittivity": 3.1, "refractive_index_at_589_nm": 1.79, "refractive_index_at_589_nm_by_polarisation": {"at 20° from c": 1.77, "along b": 1.78, "at 26° from a": 1.81}, "birefringence_at_long_wavelengths": 0.03, "birefringence_at_589_nm": 0.032, "abbe_number": 38, "onset_of_direct_absorption_at_1_per_μm_eV": 4.4, "onset_above_band_gap_eV": 0.54, "onset_of_direct_absorption_at_10_per_μm_eV": 5.1, "direct_absorption_at_589_nm_per_μm": 0, "efficiency_of_an_ideal_solar_cell_0.5_μm_thick_by_direct_absorption_percent": 0.0}, "ground_state": {"method": "r²SCAN", "program": "dft", "energy_above_hull_meV_per_atom": 0, "magnetic_order": "none"}, "notes_on_the_results": {"notes": ["Every transition is moved up by 1.07 eV, which makes the least direct gap 3.91 eV, as in HSE06. The band gap in HSE06 is 3.86 eV, and without phonons nothing is absorbed between the two.", "The transition across r²SCAN's least direct gap, at Γ, is forbidden or nearly so: its Kane energy 2|p|²/m is under 0.01 eV. The first transition at that point whose mean Kane energy is 1 eV or more lies 0.85 eV higher.", "Direct absorption that is under 1 per μm, but can still matter in a thick piece, begins at the least direct gap of 3.91 eV.", "Some polarisation reaches 1 per μm at 4.37 eV, and at 4.72 eV all of them do, a spread of 0.36 eV. The first polarisation lies nearly perpendicular to the ab plane and the last perpendicular to the bc plane, 81° apart.", "Up to 11 eV, the mean ε₂, smoothed by 0.1 eV, has peaks of 1.7 at 7.6 eV and 4.0 at 10.7 eV."]}, "run_times": {"this_property": ["HSE06 single point with band energies (34 atoms, 24 k-points, bands at 3 k-points): 43 s on 32 vCPUs (AMD EPYC).", "r²SCAN single point with independent-particle optics (34 atoms, 36 k-points, 255 bands, k·p interpolation between the k-points): 36 s on 16 vCPUs (AMD EPYC).", "r²SCAN single point with independent-particle optics (34 atoms, 36 k-points, 1 k-point for the optics, 56 empty bands): 23 s on 16 vCPUs (AMD EPYC).", "Together these used 39 vCPU-minutes."]}}